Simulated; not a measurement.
{"material": "Ti₅Sn₃ on 4H-SiC(000-1)", "family": "contacts to silicon carbide", "design": {"semiconductor": "4H-SiC", "face": "(000-1)", "contact": "Ti5Sn3"}, "name": "Ti₅Sn₃ on 4H-SiC(000-1)", "semiconductor": "4H-SiC", "semiconductor_face": "(000-1)", "contact": "Ti5Sn3", "contact_structure": "relaxed from COD 1541129", "contact_space_group": "P6_3/mcm", "spin": "none, so any magnetic order is left out", "terminating_element": null, "segregated_element": null, "method": "Periodic cells of alternating semiconductor and contact, each with two interfaces and its own orientation of the contact, which takes the strain. The learned potential PET-MAD chose each cell's endings and arrangement. Our DFT code then relaxed all but the semiconductor's middle in r²SCAN (PAW, 480 eV). A barrier joins r²SCAN's Fermi level to the bulk's HSE06 band edges through the electrostatic potential in that middle, with spin–orbit coupling in the valence edge. It is the named face's, and the interface energy is the mean of that face's and the opposite one's. The interface energy is against the bulk semiconductor and the strained contact, whose strain energy is the learned potential's, at the chemical potentials given, which are in the middle of any range that is left free, and against the pure element for any added atoms. That with no reservoir has each cell at the potentials that favour it least, of those that the two crystals allow. A relaxation has settled once its forces are under 0.12 eV/Å and the next step promises under 0.03 eV, or once they are under 0.35 eV/Å and two steps have gained under 0.03 eV.", "check_against_measurements": {"summary": "This method failed its comparison with measurements on such contacts. Against 8 published barriers of cleanly laid or reacted contacts on bare 6H-SiC, it was 0.39 eV off (root mean square), and 0.18 eV too high on average. Seven more, on oxygen-covered 3C-SiC, were 0.71 eV too low. Over all 15, the difference between two contacts was 0.51 eV off, which is worse than the 0.41 eV of predicting none, and had the right sign in only 12 of 23 pairs that differ by 0.2 eV or more. Most compounds, and interface energies, are unchecked. The calculated gaps are 0.11 to 0.14 eV under the measured ones in Hara's thesis (Kyoto University). So these values are this method's, and aren't known to be a real contact's.", "properties": {}}, "notes": ["with one cell, the barrier is that of the arrangement found, and another search could give a different one", "on this polar face the barrier is rough, as the potential's slope in the semiconductor's middle is followed in a straight line to the face", "every interface is clean and at 0 K; the search lets the outer 3 to 4 Å of each crystal mix, which for a reactive metal can take up most or all of the contact, as that may be only 11 Å thick", "the search is short and can miss the lowest arrangement, and the barriers have no image lowering or band bending", "the k-mesh is shifted to leave out the zone's centre, so states at a band's very edge aren't sampled; a negative barrier means that the Fermi level lies in the band, and its size is rough", "VASP supplied the band edges' small steps from the k-mesh to the true extrema, and the spin–orbit shift", "the search could add or remove outer atoms, so the element that meets the contact needn't be the one that usually ends this face"], "electron_barrier_eV": 1.07, "hole_barrier_eV": 2.06, "hse06_band_gap_eV": 3.14, "interface_energy_J_per_m2": 1.4, "interface_energy_with_no_reservoir_J_per_m2": 1.6, "values_are": "means over the cells", "cells_without_a_result": 0, "barrier_standard_error_eV": 0.27, "barrier_standard_error_is": "from the 0.27 eV by which such a contact's cells usually scatter", "chemical_potentials_against_the_elements_eV": {"Si": -0.36, "C": -0.36, "Ti": -0.36, "Sn": -0.59}, "cells": [{"contact_face": "(0001)", "contact_strains_percent": [1.2, 1.2], "area_angstrom2": 57.4, "formula": "C63Si63Sn15Ti29", "electron_barrier_eV": 1.07, "hole_barrier_eV": 2.06, "interface_energy_J_per_m2": 1.4, "rough_electron_barrier_at_the_opposite_face_eV": 0.93, "k_mesh": [4, 4, 1], "largest_force_eV_per_angstrom": 0.092, "relaxation_settled": true, "thickest_mixed_layer_angstrom": 0.0, "contact_atoms": 44, "contact_atoms_over_3.6_angstrom_from_the_semiconductors": 30, "structure_from_the_learned_potential": {"lattice_angstrom": [[6.152, 5.327, 0.0], [-7.689, 2.664, 0.0], [2.972, 0.009, 37.209]], "species": ["Ti", "Ti", "Sn", "Sn", "Ti", "Sn", "Ti", "Sn", "Sn", "Ti", "Ti", "Ti", "Ti", "Si", "Si", "Si", "Si", "Si", "Si", "Si", "C", "C", "C", "C", "C", "C", "C", "Si", "Si", "Si", "Si", "Si", "Si", "Si", "C", "C", "C", "C", "C", "C", "C", "Si", "Si", "Si", "Si", "Si", "Si", "Si", "C", "C", "C", "C", "C", "C", "C", "Si", "Si", "Si", "Si", "Si", "Si", "Si", "C", "C", "C", "C", "C", "C", "C", "Si", "Si", "Si", "Si", "Si", "Si", "Si", "C", "C", "C", "C", "C", "C", "C", "Si", "Si", "Si", "Si", "Si", "Si", "Si", "C", "C", "C", "C", "C", "C", "C", "Si", "Si", "Si", "Si", "Si", "Si", "Si", "C", "C", "C", "C", "C", "C", "C", "Si", "Si", "Si", "Si", "Si", "Si", "Si", "C", "C", "C", "C", "C", "C", "C", "Si", "Si", "Si", "Si", "Si", "Si", "Si", "C", "C", "C", "C", "C", "C", "C", "Ti", "Ti", "Ti", "Ti", "Ti", "Ti", "Sn", "Sn", "Sn", "Ti", "Sn", "Ti", "Ti", "Ti", "Ti", "Sn", "Sn", "Sn", "Ti", "Ti", "Ti", "Ti", "Ti", "Sn", "Sn", "Sn", "Ti", "Ti", "Ti", "Ti", "Ti"], "cartesian_positions_angstrom": [[1.627, 4.707, -15.129], [-1.304, 4.12, -15.056], [-2.946, 6.447, -14.923], [-3.631, 1.974, -14.919], [-0.281, 7.176, -14.809], [0.576, 2.051, -14.708], [-1.43, 0.876, -12.89], [2.893, 3.764, -12.746], [-2.91, 3.58, -12.717], [-6.017, 3.568, -12.349], [-1.597, 6.163, -12.341], [0.025, 3.549, -12.342], [1.52, 6.325, -12.362], [-0.035, 0.034, -10.456], [-0.002, 5.342, -10.405], [3.105, 5.33, -10.392], [-1.556, 2.639, -10.382], [1.561, 2.681, -10.358], [-4.602, 2.674, -10.342], [-3.083, 5.303, -10.329], [-1.544, 6.236, -9.805], [-0.008, 3.554, -9.806], [-6.166, 3.555, -9.795], [1.547, 6.209, -9.791], [-1.54, 0.889, -9.746], [3.087, 3.559, -9.721], [-3.072, 3.542, -9.7], [-1.541, 6.222, -7.889], [-6.154, 3.556, -7.881], [-0.002, 3.555, -7.886], [1.545, 6.216, -7.877], [-1.537, 0.888, -7.856], [3.08, 3.556, -7.843], [-3.073, 3.55, -7.832], [0.001, 7.106, -7.279], [0.001, 1.782, -7.266], [1.531, 4.444, -7.262], [-1.53, 4.449, -7.26], [4.622, 4.442, -7.248], [-3.076, 1.768, -7.244], [-4.621, 4.439, -7.249], [0.002, 1.78, -5.355], [1.535, 4.442, -5.353], [-4.617, 4.44, -5.348], [4.618, 4.441, -5.347], [-3.077, 1.774, -5.344], [-1.534, 4.445, -5.352], [-0.0, 7.106, -5.361], [-6.154, 3.552, -4.727], [3.075, 3.554, -4.726], [-3.074, 3.554, -4.727], [-1.534, 6.218, -4.725], [-1.535, 0.89, -4.725], [-0.0, 3.553, -4.726], [1.534, 6.216, -4.726], [-6.152, 3.552, -2.832], [3.076, 3.552, -2.832], [-3.076, 3.552, -2.832], [-1.538, 6.215, -2.832], [-1.538, 0.888, -2.832], [0.0, 3.552, -2.832], [1.538, 6.215, -2.832], [-4.614, 2.664, -2.209], [-3.076, 5.327, -2.209], [-1.538, 2.664, -2.209], [0.0, 5.327, -2.209], [0.0, 0.0, -2.209], [1.538, 2.664, -2.209], [3.076, 5.327, -2.209], [-4.614, 2.664, -0.315], [-3.076, 5.327, -0.315], [-1.538, 2.664, -0.315], [0.0, 5.327, -0.315], [0.0, 0.0, -0.315], [1.538, 2.664, -0.315], [3.076, 5.327, -0.315], [-6.152, 3.552, 0.315], [3.076, 3.552, 0.315], [-3.076, 3.552, 0.315], [-1.538, 6.215, 0.315], [-1.538, 0.888, 0.315], [0.0, 3.552, 0.315], [1.538, 6.215, 0.315], [-6.152, 3.552, 2.203], [3.076, 3.552, 2.203], [-3.076, 3.552, 2.203], [-1.538, 6.215, 2.203], [-1.538, 0.888, 2.203], [0.0, 3.552, 2.203], [1.538, 6.215, 2.203], [0.0, 1.776, 2.826], [1.538, 4.44, 2.826], [-4.614, 4.44, 2.826], [4.614, 4.44, 2.826], [-3.076, 1.776, 2.826], [-1.538, 4.44, 2.826], [0.0, 7.103, 2.826], [0.0, 1.777, 4.722], [1.538, 4.435, 4.717], [-4.613, 4.435, 4.719], [4.612, 4.441, 4.72], [-3.074, 1.776, 4.717], [-1.536, 4.44, 4.718], [-0.004, 7.104, 4.717], [-6.153, 3.551, 5.36], [3.077, 3.544, 5.355], [-3.07, 3.552, 5.354], [-1.542, 6.215, 5.357], [-1.537, 0.89, 5.36], [-0.001, 3.552, 5.361], [1.534, 6.213, 5.34], [1.532, 6.212, 7.208], [-3.058, 3.549, 7.234], [-1.546, 6.218, 7.238], [3.07, 3.533, 7.235], [-0.004, 3.554, 7.244], [-1.538, 0.891, 7.244], [-6.151, 3.548, 7.245], [3.059, 5.312, 7.819], [-4.589, 2.654, 7.829], [-0.005, 5.343, 7.853], [1.53, 2.663, 7.876], [-1.541, 7.984, 7.873], [-3.076, 5.321, 7.887], [-1.534, 2.665, 7.893], [3.049, 5.311, 9.676], [-4.578, 2.663, 9.699], [-0.032, 5.338, 9.741], [-0.003, 0.035, 9.768], [1.492, 2.656, 9.774], [-3.054, 5.302, 9.79], [-1.494, 2.682, 9.808], [-6.089, 3.523, 10.329], [-1.599, 0.863, 10.352], [1.531, 6.22, 10.4], [3.067, 3.536, 10.414], [-0.001, 3.622, 10.44], [-1.544, 6.216, 10.475], [-3.065, 3.55, 10.477], [-3.051, 1.697, 11.878], [4.515, 4.473, 11.891], [0.02, 7.151, 11.909], [1.638, 4.514, 11.925], [-4.772, 4.428, 11.958], [-1.475, 4.448, 12.314], [-0.03, 1.355, 12.794], [-3.593, 3.19, 14.156], [-1.598, 6.71, 14.228], [1.183, 6.103, 14.364], [0.692, 3.467, 14.397], [3.454, 3.332, 14.375], [-2.123, 0.81, 14.612], [-6.168, 3.523, 15.397], [-1.595, 4.373, 15.704], [0.005, 6.361, 16.978], [-4.074, 4.817, 17.004], [-0.675, 2.026, 16.945], [1.687, 4.152, 16.992], [4.92, 4.604, 16.93], [-3.506, 1.981, 16.9], [-6.182, 3.507, 18.287], [-1.591, 4.375, 18.349], [-1.614, 6.88, 19.63], [0.604, 3.19, 19.62], [-3.706, 3.06, 19.697], [1.223, 5.899, 19.656], [3.42, 3.262, 19.766], [-1.652, 1.181, 19.633], [-6.182, 3.555, 20.965], [-1.612, 4.41, 21.153]]}, "structure_relaxed_in_r2scan": {"lattice_angstrom": [[6.152, 5.327, 0.0], [-7.689, 2.664, 0.0], [2.943, 0.026, 37.2]], "species": ["Ti", "Ti", "Sn", "Sn", "Ti", "Sn", "Ti", "Sn", "Sn", "Ti", "Ti", "Ti", "Ti", "Si", "Si", "Si", "Si", "Si", "Si", "Si", "C", "C", "C", "C", "C", "C", "C", "Si", "Si", "Si", "Si", "Si", "Si", "Si", "C", "C", "C", "C", "C", "C", "C", "Si", "Si", "Si", "Si", "Si", "Si", "Si", "C", "C", "C", "C", "C", "C", "C", "Si", "Si", "Si", "Si", "Si", "Si", "Si", "C", "C", "C", "C", "C", "C", "C", "Si", "Si", "Si", "Si", "Si", "Si", "Si", "C", "C", "C", "C", "C", "C", "C", "Si", "Si", "Si", "Si", "Si", "Si", "Si", "C", "C", "C", "C", "C", "C", "C", "Si", "Si", "Si", "Si", "Si", "Si", "Si", "C", "C", "C", "C", "C", "C", "C", "Si", "Si", "Si", "Si", "Si", "Si", "Si", "C", "C", "C", "C", "C", "C", "C", "Si", "Si", "Si", "Si", "Si", "Si", "Si", "C", "C", "C", "C", "C", "C", "C", "Ti", "Ti", "Ti", "Ti", "Ti", "Ti", "Sn", "Sn", "Sn", "Ti", "Sn", "Ti", "Ti", "Ti", "Ti", "Sn", "Sn", "Sn", "Ti", "Ti", "Ti", "Ti", "Ti", "Sn", "Sn", "Sn", "Ti", "Ti", "Ti", "Ti", "Ti"], "cartesian_positions_angstrom": [[1.689, 4.674, -15.132], [-1.242, 4.104, -15.07], [-2.939, 6.395, -14.893], [-3.638, 1.944, -14.895], [-0.306, 7.156, -14.783], [0.604, 2.027, -14.692], [-1.436, 0.787, -12.967], [2.833, 3.744, -12.746], [-2.875, 3.589, -12.744], [-6.034, 3.486, -12.338], [-1.609, 6.158, -12.292], [-0.022, 3.581, -12.317], [1.457, 6.304, -12.362], [-0.042, 0.052, -10.47], [-0.004, 5.351, -10.417], [3.122, 5.325, -10.415], [-1.562, 2.633, -10.399], [1.558, 2.695, -10.373], [-4.599, 2.658, -10.338], [-3.093, 5.308, -10.342], [-1.549, 6.244, -9.799], [-0.008, 3.559, -9.805], [-6.153, 3.566, -9.801], [1.558, 6.204, -9.784], [-1.541, 0.894, -9.72], [3.083, 3.559, -9.71], [-3.076, 3.541, -9.7], [-1.544, 6.226, -7.895], [-6.153, 3.559, -7.888], [-0.005, 3.557, -7.891], [1.545, 6.211, -7.879], [-1.54, 0.887, -7.852], [3.078, 3.556, -7.844], [-3.077, 3.549, -7.838], [0.001, 7.107, -7.275], [0.002, 1.784, -7.259], [1.529, 4.442, -7.251], [-1.533, 4.449, -7.257], [4.62, 4.441, -7.236], [-3.079, 1.77, -7.234], [-4.62, 4.439, -7.239], [0.002, 1.78, -5.355], [1.533, 4.442, -5.352], [-4.618, 4.44, -5.347], [4.618, 4.44, -5.346], [-3.078, 1.774, -5.344], [-1.534, 4.444, -5.355], [0.0, 7.105, -5.362], [-6.154, 3.55, -4.724], [3.074, 3.554, -4.722], [-3.075, 3.554, -4.724], [-1.534, 6.216, -4.723], [-1.536, 0.89, -4.722], [-0.001, 3.552, -4.723], [1.535, 6.216, -4.722], [-6.152, 3.552, -2.832], [3.076, 3.552, -2.832], [-3.076, 3.552, -2.832], [-1.538, 6.215, -2.832], [-1.538, 0.888, -2.832], [0.0, 3.552, -2.832], [1.538, 6.215, -2.832], [-4.614, 2.664, -2.209], [-3.076, 5.327, -2.209], [-1.538, 2.664, -2.209], [0.0, 5.327, -2.209], [0.0, 0.0, -2.209], [1.538, 2.664, -2.209], [3.076, 5.327, -2.209], [-4.614, 2.664, -0.315], [-3.076, 5.327, -0.315], [-1.538, 2.664, -0.315], [0.0, 5.327, -0.315], [0.0, 0.0, -0.315], [1.538, 2.664, -0.315], [3.076, 5.327, -0.315], [-6.152, 3.552, 0.315], [3.076, 3.552, 0.315], [-3.076, 3.552, 0.315], [-1.538, 6.215, 0.315], [-1.538, 0.888, 0.315], [0.0, 3.552, 0.315], [1.538, 6.215, 0.315], [-6.152, 3.552, 2.203], [3.076, 3.552, 2.203], [-3.076, 3.552, 2.203], [-1.538, 6.215, 2.203], [-1.538, 0.888, 2.203], [0.0, 3.552, 2.203], [1.538, 6.215, 2.203], [0.0, 1.776, 2.826], [1.538, 4.44, 2.826], [-4.614, 4.44, 2.826], [4.614, 4.44, 2.826], [-3.076, 1.776, 2.826], [-1.538, 4.44, 2.826], [0.0, 7.103, 2.826], [0.002, 1.779, 4.724], [1.54, 4.439, 4.72], [-4.611, 4.439, 4.722], [4.613, 4.442, 4.723], [-3.072, 1.78, 4.721], [-1.535, 4.444, 4.719], [-0.002, 7.107, 4.72], [-6.15, 3.554, 5.36], [3.078, 3.547, 5.355], [-3.068, 3.558, 5.353], [-1.541, 6.218, 5.355], [-1.536, 0.892, 5.36], [0.001, 3.556, 5.357], [1.538, 6.218, 5.34], [1.536, 6.219, 7.219], [-3.056, 3.559, 7.24], [-1.542, 6.222, 7.244], [3.075, 3.542, 7.244], [-0.001, 3.563, 7.248], [-1.535, 0.896, 7.254], [-6.146, 3.555, 7.254], [3.063, 5.32, 7.829], [-4.584, 2.663, 7.834], [-0.002, 5.35, 7.856], [1.532, 2.672, 7.876], [-1.535, 7.988, 7.876], [-3.073, 5.33, 7.892], [-1.531, 2.674, 7.886], [3.057, 5.315, 9.697], [-4.579, 2.675, 9.71], [-0.028, 5.337, 9.749], [-0.001, 0.034, 9.772], [1.492, 2.667, 9.777], [-3.05, 5.314, 9.801], [-1.496, 2.689, 9.799], [-6.093, 3.538, 10.324], [-1.582, 0.88, 10.33], [1.529, 6.228, 10.376], [3.061, 3.545, 10.407], [-0.004, 3.619, 10.424], [-1.536, 6.222, 10.472], [-3.056, 3.556, 10.465], [-3.095, 1.665, 11.848], [4.501, 4.481, 11.887], [0.04, 7.169, 11.907], [1.679, 4.55, 11.936], [-4.718, 4.429, 11.925], [-1.497, 4.495, 12.268], [-0.059, 1.345, 12.754], [-3.592, 3.179, 14.152], [-1.588, 6.694, 14.219], [1.184, 6.073, 14.329], [0.688, 3.432, 14.341], [3.47, 3.328, 14.337], [-2.154, 0.743, 14.574], [-6.194, 3.49, 15.392], [-1.574, 4.354, 15.724], [0.021, 6.331, 16.983], [-4.078, 4.794, 16.989], [-0.713, 1.979, 16.93], [1.615, 4.058, 16.948], [4.931, 4.556, 16.871], [-3.516, 1.955, 16.852], [-6.205, 3.495, 18.267], [-1.588, 4.35, 18.349], [-1.649, 6.882, 19.595], [0.611, 3.174, 19.615], [-3.734, 3.044, 19.671], [1.184, 5.892, 19.703], [3.405, 3.258, 19.804], [-1.636, 1.211, 19.667], [-6.209, 3.52, 20.961], [-1.626, 4.41, 21.093]]}}], "notes_on_the_results": {"notes": ["the search could add or remove atoms at the chemical potentials given, as if from a reservoir, and the interface energy includes what that gained; had the two crystals been their only source, with pure elements left over, the same cells would give 1.60 J/m², or less if those elements reacted in turn"]}, "run_times": ["structure search with the learned potential PET-MAD (170 atoms): 1,330 s on 16 vCPUs (AMD EPYC).", "r²SCAN relaxation in our DFT code (170 atoms): 107 s on 16 vCPUs (AMD EPYC).", "r²SCAN single point in our DFT code (170 atoms): 1,055 s on 16 vCPUs (Intel Xeon)."]}